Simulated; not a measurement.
{"formula": "CaWO4", "space_group": "I4_1/amd", "property": "Bader charges", "method": {"name": "r²SCAN, with Bader's analysis of the density", "program": "our DFT code", "known_error": "In our tests on over 100 crystals, our DFT code's and VASP's mean charges of an element differed by 0.01 e in the median, and by about 0.3 e at most, in perchlorates, where our DFT code's match a calculation with all the electrons."}, "notes": ["A Bader charge is not an oxidation state: in a salt it's usually smaller, and in an alloy it also counts how the atoms share the space.", "Our own script averages the atoms' charges, and gives any maximum of the density on a bond between two like atoms of a non-metal or metalloid to those atoms.", "The values leave out spin–orbit coupling.", "The remaining notes are on the crystal's structure and ground state.", "In a wide-gap oxide of Ti, V, Nb, Ta, Mo or W, the gap in r²SCAN is typically 0 to 15% below the measured edge of absorption, by our tests."], "caution": "The crystal's structure or ground state is in some doubt; see the notes after the results.", "structure": {"origin_choice": 2, "cell": {"a": 7.367, "c": 6.648}, "sites": [["Ca", "4a", 0, 0.75, 0.125], ["W", "4b", 0, 0.25, 0.375], ["O", "16h", 0, 0.06, 0.2103]], "relaxed_in": "r²SCAN", "starting_structure": "a guess, made by putting other elements into a known structure and scaling its cell"}, "values": {"mean_charges_e": {"Ca": 1.67, "W": 2.92, "O": -1.15}, "mean_basin_volumes_Å3": {"Ca": 11.8, "W": 11.3, "O": 16.8}}, "ground_state": {"method": "r²SCAN", "program": "our DFT code", "energy_above_hull_meV_per_atom": 55, "magnetic_order": "none"}, "notes_on_the_results": {"notes": ["The remaining notes are on the crystal's structure and ground state.", "The crystal lies 55 meV per atom above another structure of this formula, a measured one (COD 9009627) in space group I4_1/a."]}, "run_times": {"this_property": ["Our DFT code, r²SCAN single point with Bader charges (12 atoms, 6×6×6 k-mesh): 12 s on 4 vCPUs (AMD EPYC)."]}}